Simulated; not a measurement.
{"formula": "Na2PtS2", "space_group": "Cmc2_1", "property": "spin–orbit splittings at the band edges", "method": {"name": "r²SCAN with spin–orbit coupling", "program": "dft", "known_error": "In our tests on 11 semiconductors with no atom heavier than tellurium, r²SCAN's split-off energies were typically 5% under the measured ones (in Carrier and Wei, arXiv:cond-mat/0403409), while its gaps are usually too narrow, and its spin splittings have had only one test against measurement (Sakano et al., arXiv:1205.3005)."}, "notes": ["The bands, and so the gap, were made self-consistent with spin–orbit coupling, with no atom moved.", "Coordinates of k are in the reciprocal axes of the conventional cell.", "The remaining notes are on the crystal's structure and ground state.", "The gap in r²SCAN is typically 20 to 30% too narrow, by our tests."], "structure": {"cell": {"a": 3.56, "b": 10.368, "c": 10.844}, "sites": [["Na", "4a", 0, 0.0676, 0], ["Na", "4a", 0, 0.3282, 0.2156], ["Pt", "4a", 0, 0.3647, 0.8772], ["S", "4a", 0, 0.0506, 0.2593], ["S", "4a", 0, 0.2198, 0.4955]], "relaxed_in": "r²SCAN", "starting_structure": "a calculated one from the Materials Project"}, "values": {"r²SCAN_gap_without_the_coupling_eV": 1.42, "r²SCAN_gap_with_the_coupling_eV": 1.41, "valence_top_at": "near k = (0, 0.83, 0)", "conduction_bottom_at": "near k = (0.25, 0, 0)", "valence_spin_splitting_meV": 15, "valence_spin_splitting_coefficient_α_eV_Å": 0.12, "conduction_spin_splitting_meV": 8}, "ground_state": {"method": "r²SCAN", "program": "dft", "energy_above_hull_meV_per_atom": 0, "magnetic_order": "none"}, "notes_on_the_results": {"notes": ["Without the coupling, neither edge is a threefold level that lies clear of the other bands, so no split-off energy is given.", "Spins at the valence edge: the band's two branches lie 15 meV apart. The edge lies 0.101 Å⁻¹ from the zone-boundary point k = (0, 1, 0), where time reversal makes them meet, and 4.5 meV higher than the band there. Near that point they part by 2αk, with a linear coefficient α of 0.12 eV Å along [0 1 0] and next to nothing across it. The spins keep mostly to one axis, along [1 0 0]. Their component along it makes up 100% of their squared length, with each direction of k weighted by its splitting squared. Rashba's pattern makes up 44% of the spins' squared length, with the same weights.", "Spins at the conduction edge: the band's two branches lie 7.7 meV apart. The edge is a valley away from the k-points at which time reversal makes them meet, so it has no linear coefficient."]}, "run_times": {"this_property": ["r²SCAN+SOC single point with band energies (10 atoms, 81 k-points, with a search for the band edges over many further k-points): 26 s on 16 vCPUs (AMD EPYC)."]}}